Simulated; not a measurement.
{"formula": "HgBeTe2", "space_group": "I-42d", "property": "point defect", "of": {"defect": "interstitial Be"}, "method": {"name": "DD-RSH-CAM supercell at one k-point, with the atoms held where r²SCAN+rVV10 left them after a search in PBEsol, and corrected for its size", "program": "VASP 6.6.1, with our DFT code for the band gap and the permittivities, and pydefect 0.10.1 for the correction", "known_error": "This sort of defect wasn't checked systematically, but donors' levels deeper than 0.1 eV were 0.4 eV from measured ones on average, and anion vacancies' 0.2 eV."}, "notes": ["Charges from +2 to 0 were calculated, in a supercell of 48 atoms whose images lie 11.3 Å apart. There, at one mean-value k-point, away from Γ, VASP relaxed seven defect structures with PBEsol, and then, with r²SCAN+rVV10, the best at each charge that the defect held. A relaxation stops, often at its first step in the second functional, once it is predicted to gain under 4 meV more in the first or 8 meV in the second, and that gain is counted. One that runs out of steps may have up to 50 meV left. The size correction (after Kumagai and Oba) uses a static permittivity of 14.5 to 15.0 by axis.", "Only its likeliest places were calculated, so a lower one may have been missed. Only the nearest neighbours are listed, so longer bonds may be left out.", "The remaining notes are on the crystal's structure and ground state.", "The gap in r²SCAN+rVV10 is typically 20 to 30% too narrow, by our tests.", "With spin–orbit coupling a gap in r²SCAN+rVV10 is usually too narrow, so it needn't be nearer the real one than the gap without."], "caution": "Some of these results are doubtful; see the notes after them.", "values": {"host_band_gap_eV": 2.12, "stable_charges": [2, 0], "further_charges_may_be_stable": true, "transition_levels": [{"charges": "+2/0", "above_valence_band_eV": 0.93, "below_conduction_band_eV": 1.19}]}, "structure": {"cell": {"a": 6.127, "c": 11.804}, "sites": [["Hg", "4a", 0, 0, 0], ["Be", "4b", 0, 0, 0.5], ["Te", "8d", 0.3021, 0.25, 0.125]], "relaxed_in": "r²SCAN+rVV10", "starting_structure": "a calculated one from the Alexandria database"}, "ground_state": {"method": "r²SCAN+rVV10", "program": "our DFT code", "energy_above_hull_meV_per_atom": 13, "magnetic_order": "none"}, "notes_on_the_results": {"notes": ["VASP then ran DD-RSH-CAM on three of the defect's structures and on the perfect cell, with the atoms held. Those are the states that were stable in r²SCAN or might become so, and the hybrid hasn't tested any other charge. The valence-band top is the perfect cell's highest level, moved by r²SCAN's step from its k-point to the true top, and the gap of 2.1 eV is DD-RSH-CAM's by our DFT code. These values leave out spin–orbit coupling, which narrows the ground state's gap by 0.27 eV. DD-RSH-CAM's share of exact exchange falls from 100% at short range to 11% at long range, which is the inverse of the crystal's electronic permittivity, and is half way between at 0.4 Å.", "As the Fermi level rises through the gap, the defect's charge goes from +2 to 0. (+2/0) lies 0.93 eV above the valence-band top and 1.19 eV below the conduction-band bottom. It takes more than one electron at once (negative U), and there the charge +1 lies 0.27 eV higher. No negative state was found to be stable in the gap.", "Counting from the valence-band top, the study from r²SCAN+rVV10's energies, in HSE06's gap of 1.9 eV, has (+2/0) at 0.74 eV. That puts (+2/0) 1.17 eV below HSE06's conduction-band bottom.", "At a charge of +2, it has 3 Te at 2.41 Å, 2 Be at 2.71 Å and 1 Hg at 2.84 Å. At a charge of 0, it has 1 Hg at 2.21 Å and 3 Te at 2.43 to 2.50 Å, and one Hg atom has moved 1.6 Å away from it.", "No run was made at a negative charge, since the search stops where PBEsol shows no level of the defect's own for more electrons, so such a state isn't ruled out."]}, "run_times": {"this_property": ["Our DFT code, r²SCAN DFPT permittivity and Born charges with their ground state (8 atoms, 5×5×5 k-mesh, 7×7×7 k-mesh for the density and further k-points of its own for the field's response): 41 s on 16 vCPUs (AMD EPYC).", "Our DFT code, RPA@r²SCAN dielectric matrix at one q-point with its ground state (8 atoms, 4 k-points, 924 empty bands, 150 eV screening cutoff): 22 s on 16 vCPUs (AMD EPYC).", "Our DFT code, DD-RSH-CAM single point (8 atoms, 75 k-points): 51 s on 16 vCPUs (AMD EPYC).", "Our DFT code, DD-RSH-CAM's screened stand-in single point with band energies (8 atoms, 75 k-points, bands at 3 k-points): 77 s on 16 vCPUs (AMD EPYC).", "Our DFT code, r²SCAN single point, 2 runs (8 atoms): 9 s (75 k-points) and 15 s (200 k-points) on 4 vCPUs (AMD EPYC).", "Our DFT code, r²SCAN single point with band energies, 3 runs (8 atoms): from 8 s (5×5×5 k-mesh, bands at 4 k-points) to 14 s (75 k-points, bands at 19 k-points) on 4 vCPUs (AMD EPYC), summing to 36 s.", "Our DFT code, HSE06 single point with band energies (8 atoms, 75 k-points, bands at 3 k-points): 49 s on 16 vCPUs (AMD EPYC).", "Our DFT code, r²SCAN DFPT Γ-point phonons, permittivity and Born charges with their ground state (8 atoms, 5×5×5 k-mesh, 7×7×7 k-mesh for the density and further k-points of its own for the field's response): 84 s on 16 vCPUs (AMD EPYC).", "pydefect, finite-size charge corrections, 9 runs: 2 to 3 s each on 4 vCPUs, summing to 20 s.", "Its runs, timed or not, include those on the perfect crystal, and the semilocal search for the defect's structures."]}}